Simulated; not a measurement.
{"formula": "Rb2GeBr2F4", "space_group": "I4/mmm", "property": "electric field gradients and quadrupole couplings", "method": {"name": "r²SCAN+rVV10", "program": "dft", "known_error": "In our tests on 74 crystals, 83 quadrupole couplings of various elements lay typically 10% from the measured ones, and within 25% four times in five, though small ones can be far off."}, "notes": ["The gradients are for atoms at rest. Vzz is the tensor's principal value of largest size. A coupling is the size of eQVzz/h, for the isotope's tabulated quadrupole moment Q (Stone, IAEA, INDC(NDS)-0833, 2021).", "The remaining notes are on the crystal's structure and ground state.", "The gap of a halide in r²SCAN+rVV10 is typically 25 to 35% too narrow, by our tests."], "values": {"sites": {"Rb": {"Vzz_1e21_V_per_m2": -2.73, "asymmetry": 0.0, "isotope": "87Rb", "quadrupole_coupling_size_MHz": 8.81, "highest_NQR_line_MHz": 4.41}, "Ge": {"Vzz_1e21_V_per_m2": 6.12, "asymmetry": 0.0, "isotope": "73Ge", "quadrupole_coupling_size_MHz": 29.0, "highest_NQR_line_MHz": 4.83}, "Br": {"Vzz_1e21_V_per_m2": 32.4, "asymmetry": 0.0, "Vzz_axis": "along c (towards a neighbouring Ge)", "isotope": "79Br", "quadrupole_coupling_size_MHz": 242, "highest_NQR_line_MHz": 121}, "F": {"Vzz_1e21_V_per_m2": 14.5, "asymmetry": 0.09}}}, "structure": {"cell": {"a": 7.005, "c": 8.838}, "sites": [["Rb", "4d", 0, 0.5, 0.25], ["Ge", "2a", 0, 0, 0], ["Br", "4e", 0, 0, 0.2809], ["F", "8i", 0.257, 0, 0]], "relaxed_in": "r²SCAN+rVV10", "starting_structure": "a calculated one, made by putting other elements into a structure from the Materials Project or the Crystallography Open Database and relaxing it with the learned potential PET-OMat"}, "ground_state": {"method": "r²SCAN+rVV10", "program": "dft", "energy_above_hull_meV_per_atom": 41, "magnetic_order": "none"}, "notes_on_the_results": {"notes": ["By Löwdin's projections, Br's p orbital along the axis of Vzz holds 1.60 electrons, and the two across it 1.94 each on average. These counts move charge from anions to cations, so they compare only between sites with like neighbours, and to about 0.03 electron. In our tests such counts followed large changes of a gradient, but not always those of about 10%."]}, "run_times": {"this_property": ["r²SCAN+rVV10 single point with electric field gradients (9 atoms, 192 k-points): 20 s on 4 vCPUs (Intel Xeon).", "r²SCAN+rVV10 single point (9 atoms, 192 k-points): 19 s on 4 vCPUs (Intel Xeon).", "Together these used 2.6 vCPU-minutes."]}}